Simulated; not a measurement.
{"formula": "Sr2MgPt3Sb4", "space_group": "P-4m2", "property": "electric field gradients and quadrupole couplings", "method": {"name": "r²SCAN", "program": "dft", "known_error": "These runs use's own PAW data, which differ from the ground state's."}, "notes": ["The gradients are for atoms at rest. Vzz is the tensor's principal value of largest size. A coupling is the size of eQVzz/h, for the isotope's tabulated quadrupole moment Q (Stone, IAEA, INDC(NDS)-0833, 2021). A site's number counts its element's sites in the structure's order.", "Spin–orbit coupling is left out, which can move the gradients at and beside Pt and Sb. In our tests it moved some heavy elements' by next to nothing, and Bi's in Bi₂Se₃ by over half."], "caution": "Some of these results are doubtful; see the notes after them.", "values": {"sites": {"Sr": {"Vzz_1e21_V_per_m2": 2.1, "asymmetry": 0.3, "isotope": "87Sr", "quadrupole_coupling_size_MHz": 15.5, "highest_NQR_line_MHz": 2.56}, "Mg": {"Vzz_1e21_V_per_m2": -0.56, "asymmetry": 0.0, "isotope": "25Mg", "quadrupole_coupling_size_MHz": 2.7, "highest_NQR_line_MHz": 0.809}, "Pt1": {"Vzz_1e21_V_per_m2": -2.74, "asymmetry": 0.0, "Vzz_axis": "along c"}, "Pt2": {"Vzz_1e21_V_per_m2": -9.16, "asymmetry": 0.17, "Vzz_axis": "along c (towards a neighbouring Sb)"}, "Sb1": {"Vzz_1e21_V_per_m2": -17.7, "asymmetry": 0.0, "isotope": "121Sb", "quadrupole_coupling_size_MHz": 232, "highest_NQR_line_MHz": 69.6}, "Sb2": {"Vzz_1e21_V_per_m2": -18.4, "asymmetry": 0.0, "isotope": "121Sb", "quadrupole_coupling_size_MHz": 241, "highest_NQR_line_MHz": 72.3}, "Sb3": {"Vzz_1e21_V_per_m2": -13.0, "asymmetry": 0.68, "isotope": "121Sb", "quadrupole_coupling_size_MHz": 171, "highest_NQR_line_MHz": 47.6}}}, "structure": {"cell": {"a": 4.637, "c": 11.201}, "sites": [["Sr", "2g", 0, 0.5, 0.2544], ["Mg", "1a", 0, 0, 0], ["Pt", "1b", 0.5, 0.5, 0], ["Pt", "2g", 0, 0.5, 0.6215], ["Sb", "1c", 0.5, 0.5, 0.5], ["Sb", "1d", 0, 0, 0.5], ["Sb", "2g", 0, 0.5, 0.8588]], "relaxed_in": "r²SCAN", "starting_structure": "a calculated one from the Alexandria database"}, "ground_state": {"method": "r²SCAN", "program": "dft", "energy_above_hull_meV_per_atom": 73, "magnetic_order": "none"}, "notes_on_the_results": {"notes": ["By Löwdin's projections in the DFT code, Pt1's d orbitals hold 9.24 electrons, and dxy + dx²−y² − (dxz + dyz)/2 − dz² is +0.07, with z along the axis of Vzz; Pt2's d orbitals hold 9.09 electrons, and dxy + dx²−y² − (dxz + dyz)/2 − dz² is −0.03, with z along the axis of Vzz. These counts move charge from anions to cations, so they compare only between sites with like neighbours, and to about 0.03 electron. A positive imbalance makes Vzz more positive, but uneven p orbitals, which aren't counted, often outweigh it.", "The gradient at Pt1 and Pt2 is what is left of large parts that cancel.", "At Sr, Mg, Sb1, Sb2 and Sb3, a coarser mesh of k-points may change the gradient by up to a quarter, or by 0.04 × 10²¹ V/m² where it is small.", "We haven't compared a gradient at Pt1 and Pt2 with measurement, so the known error doesn't cover it."]}, "run_times": {"this_property": ["r²SCAN single point with electric field gradients (10 atoms, 1,620 k-points): 4.4 min on 4 vCPUs (Intel Xeon).", "r²SCAN single point with electric field gradients on a coarser k-mesh as a check (10 atoms, 768 k-points): 1.7 min on 4 vCPUs (Intel Xeon).", "r²SCAN single point (10 atoms, 384 k-points): 44 s on 4 vCPUs (AMD EPYC).", "Together these used 27 vCPU-minutes."]}}